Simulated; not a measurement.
{"formula": "Ba2InPaO6", "space_group": "Fm-3m", "property": "effective masses", "method": {"name": "r²SCAN without spin–orbit coupling or phonons, as the bare bands' conductivity masses, averaged over each edge's carriers at 300 K", "program": "The DFT code and BoltzTraP2 26.3.1"}, "notes": ["The distance to the next band is the least at one k-point, among the states within 0.1 eV of the edge.", "A density-of-states mass gives the effective density of states at 300 K, and can lie under the conductivity mass where a band isn't parabolic.", "Values are capped at 50 mₑ. A heavier mass is only rough, and the interpolation's noise can make it far too light.", "In reality an actinide's 5f bands are much changed by spin–orbit coupling and by correlation, which are left out, so the figures for any edge that is made of them are only a rough guide.", "Coordinates of k are in the reciprocal axes of the conventional cell.", "The remaining notes are on the crystal's structure and ground state.", "Few compounds of Pa have been made, so a missing competing phase is likelier than usual.", "Where empty 5f levels set the gap, that in r²SCAN can be far narrower than a hybrid functional's, and we haven't tested it against measurement.", "With spin–orbit coupling a gap in r²SCAN is usually too narrow, so it needn't be nearer the real one than the gap without."], "caution": "Some of these results are doubtful; see the notes after them.", "values": {"electron_mass_mₑ": "over 50", "electron_density_of_states_mass_mₑ": 43, "effective_density_of_conduction_states_at_300_K_per_cm3": 7e+21, "conduction_bottom_at": "X", "distance_to_the_next_conduction_band_eV": 0.71, "hole_mass_mₑ": 1.2, "hole_density_of_states_mass_mₑ": 11, "effective_density_of_valence_states_at_300_K_per_cm3": 9.6e+20, "valence_top_at": "near k = (0.54, 0.54, 0.03)", "distance_to_the_next_valence_band_eV": 0.0}, "structure": {"cell": {"a": 8.638}, "sites": [["Ba", "8c", 0.25, 0.25, 0.25], ["In", "4a", 0, 0, 0], ["Pa", "4b", 0.5, 0.5, 0.5], ["O", "24e", 0.2499, 0, 0]], "relaxed_in": "r²SCAN", "starting_structure": "a calculated one from the Alexandria database"}, "ground_state": {"method": "r²SCAN", "program": "dft", "energy_above_hull_meV_per_atom": 0, "magnetic_order": "none"}, "notes_on_the_results": {"notes": ["The conduction band comes within 0.02 eV of its bottom at L too.", "Electrons, whose edge lies at X: 180 mₑ in all directions. Their band comes within 0.02 eV of that edge at L, where the gap counts as direct. Their density-of-states mass, with all bands and valleys, is 42.8 mₑ. At the edge's own wavevector, the next band lies 0.73 eV higher. Among the states within 0.1 eV of the edge, that vertical distance falls to about 0.71 eV.", "The valence band comes within 0.02 eV of its top at L too."], "on_the_method": {"known_error": "We have no test on bands as narrow as its electrons', whose masses depend strongly on the functional, and whose real carriers often hop as small polarons."}}, "run_times": {"this_property": ["r²SCAN single point with band energies, 4 runs (10 atoms, 4×4×4 k-mesh): from 6 s (bands at 1 k-point) to 15 s (bands at 107 k-points) on 4 vCPUs (Intel Xeon), summing to 40 s.", "r²SCAN single point with band energies, 3 runs (10 atoms, 4×4×4 k-mesh): from 7 s (bands at 245 k-points) to 10 s (bands at 320 k-points) on 16 vCPUs (AMD EPYC), summing to 26 s.", "BoltzTraP2, band interpolation and Boltzmann transport (10 atoms, 4 bands, 433 irreducible k-points): 22 s on 4 vCPUs (AMD EPYC).", "Together these used 11 vCPU-minutes."]}}